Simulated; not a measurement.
{"formula": "Hf5S8", "space_group": "C2/m", "property": "surface energy and work function", "of": {"face": "(0 0 1)", "terminations": ["2 S, with 3 Hf at 1.06 Å beneath it as cut", "2 S, with 2 Hf at 1.04 Å beneath it as cut"]}, "method": {"name": "r²SCAN on a slab", "program": "dft", "known_error": "In our r²SCAN tests, work functions were 0.2 eV too low on average and up to 0.7 (37 faces of 16 crystals), and five elements' mean surface energies within 21% of measurement; compounds' are untested."}, "notes": ["The surface stress is rough: in our test on one face of a metal, it went from 0.8 to 1.9 N/m with the mesh and the thickness.", "The cut breaks 11.5 Hf–S (2.52 to 2.61 Å) bonds per nm², for the two new faces together.", "The slab's two sides differ, so its energy and stress are their means, and any pair of numbers is in the order of the terminations.", "The slab is bare and stoichiometric. A learned potential (PET-OMat) chose its cut and starting positions, from which r²SCAN relaxed it, with its middle held. A reconstruction may have been missed, and no other thickness was tried.", "The values leave out spin–orbit coupling."], "structure": {"cell": {"a": 12.107, "b": 7.203, "c": 8.622, "beta": 133.84}, "sites": [["Hf", "2a", 0, 0, 0], ["Hf", "4h", 0, 0.2611, 0.5], ["Hf", "4i", 0.2586, 0, 0.0077], ["S", "4i", 0.0353, 0, 0.3305], ["S", "4i", 0.4574, 0, 0.6657], ["S", "8j", 0.2084, 0.2478, 0.1707]], "relaxed_in": "r²SCAN", "starting_structure": "a guess, made by putting other elements into another crystal's structure, and relaxing or resizing it with learned potentials", "slab": {"atoms": 26, "thickness_A": 12.4, "surface_cell": {"a": 7.04, "b": 7.04, "gamma": 118.5}}}, "values": {"mean_surface_energy_J_per_m2": 0.85, "work_function_eV": [4.07, 5.09], "mean_tensile_surface_stress_averaged_over_directions_N_per_m": 0.7, "outer_atoms_move_out_from_slab_middle_A": [{"S": 0.02}, {"S": {"least": 0.19, "greatest": 0.42}}]}, "ground_state": {"method": "r²SCAN", "program": "dft", "energy_above_hull_meV_per_atom": 29, "magnetic_order": "none"}, "notes_on_the_results": {"notes": ["The remaining notes are on the crystal's structure and ground state.", "The crystal lies 29 meV per atom above another structure of this formula, one built by analogy with a form of InHf₄S₈, in space group R-3m."]}, "run_times": {"this_property": ["The learned potential PET-OMat, first guess at the structure, which DFT may not use (13 atoms): 7 s on 4 vCPUs (Intel Xeon).", "The learned potential PET-OMat, screening and relaxations of candidate slabs, 3 runs (at most 112 atoms): from 58 s (1 face) to 4.7 min (13 faces) on 16 vCPUs, summing to 7.0 min.", "r²SCAN relaxation in a fixed cell, 4 runs (cell with vacuum): from 33 s (26 atoms, 36 k-points, 6 steps) to 1.8 min (52 atoms, 18 k-points, 7 steps) on 16 vCPUs (AMD EPYC), summing to 4.2 min.", "r²SCAN single point, 8 runs: from 27 s (13 atoms, 704 k-points) to 1.8 min (52 atoms, 40 k-points, cell with vacuum) on 16 vCPUs, summing to 8.0 min.", "Together these used 5.1 vCPU-hours.", "These runs were for 4 cuts of its faces together."]}}